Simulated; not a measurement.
{"formula": "CaLaCuSi3", "space_group": "Fmmm", "property": "relaxed structure and formation energy", "method": {"name": "r²SCAN", "program": "dft", "known_error": "On alloys and other crystals with few anions or none in our tests, it missed measured formation enthalpies by 0.05 eV per atom and volumes by 1.5% on average. Its competing phases and elements may have used any of our builds. Put on one zero, their energies agreed within 0.13 meV per atom in nine of ten, but about one magnetic run in fifty ended in another state."}, "notes": ["A learned potential took the relaxation's first steps, and DFT finished it. No distortion of lower symmetry was looked for, except any that an order of spins or orbitals brings, so the crystal may be unstable against one.", "The hull is built from a list of measured and predicted phases of these elements, in the same method. Most of those were relaxed by a learned potential and then loosely by DFT, which in a few left the potential's cell as it was.", "In our tests the cohesive energies of 22 transition metals missed by 0.4 eV per atom on average, and a compound carries its elements' errors in proportion.", "The states at the Fermi level are averaged over about 0.1 eV.", "A label such as Si1 counts that element's sites, in the structure's order.", "The formation energy is relative to fcc Ca, double hcp La, fcc Cu and diamond Si."], "values": {"formation_energy_eV_per_atom": -0.663, "energy_above_hull_meV_per_atom": 27, "cohesive_energy_eV_per_atom": 4.65, "band_gap_eV": 0.0, "states_at_fermi_level_per_eV_per_atom": 0.42, "unenhanced_sommerfeld_coefficient_mJ_per_K2_per_mol_of_atoms": 1.0, "density_g_per_cm3": 4.32, "volume_Å3_per_atom": 20.95, "magnetic_order": "none", "dimensions_of_bonding": 3, "is_polar": false, "nearest_neighbours_Å": {"Cu–Si": 2.29, "Ca–Si": 3.2, "La–Si": 3.21}, "neighbours": {"Ca": "10 Si (2 at 3.20, 4 at 3.22 and 4 at 3.23 Å) and 2 Cu at 3.23 Å", "La": "8 Si at 3.21 Å and 4 Cu at 3.23 Å", "Cu": "3 Si (2 at 2.29 and 1 at 2.33 Å), 4 La at 3.23 Å and 2 Ca at 3.23 Å", "Si1": "1 Cu at 2.33 Å, 2 Si at 2.38 Å, 2 Ca at 3.20 Å and 4 La at 3.21 Å", "Si2": "1 Cu at 2.29 Å, 2 Si at 2.36 and 2.38 Å, 2 La at 3.21 Å and 4 Ca (2 at 3.22 and 2 at 3.23 Å)"}, "lowest_mixture_of_other_formulas": [{"formula": "Ca2CuSi3", "space_group": "Fmmm", "share_of_atoms": 0.5, "formation_energy_eV_per_atom": -0.568, "structure_is_by_analogy": true}, {"formula": "La2CuSi3", "space_group": "Fmmm", "share_of_atoms": 0.5, "formation_energy_eV_per_atom": -0.811, "structure_is_from": "Alexandria"}], "energy_above_that_mixture_meV_per_atom": 27}, "structure": {"cell": {"a": 8.122, "b": 8.827, "c": 14.026}, "sites": [["Ca", "8h", 0, 0.2452, 0], ["La", "8f", 0.25, 0.25, 0.25], ["Cu", "8i", 0, 0, 0.3349], ["Si", "8i", 0, 0, 0.1684], ["Si", "16n", 0.245, 0, 0.4158]], "relaxed_in": "r²SCAN", "before_relaxation": {"source": "a calculated one from the Open Quantum Materials Database", "space_group": "Fmmm", "cell": {"a": 8.154, "b": 8.732, "c": 14.077}, "sites": [["Ca", "8h", 0, 0.2442, 0], ["La", "8f", 0.25, 0.25, 0.25], ["Cu", "8i", 0, 0, 0.3351], ["Si", "8i", 0, 0, 0.1681], ["Si", "16n", 0.2458, 0, 0.416]]}}, "notes_on_the_results": {"notes": ["Another structure of this formula, one from OQMD in space group Fmmm too but with its atoms arranged differently, lies 25 meV per atom below the crystal. That structure has a formation energy of −0.688 eV per atom and 20.8 Å³ per atom, and is listed with 12 atoms in its primitive cell. On its own mesh of k-points, that structure's gap is zero in r²SCAN.", "No lower state came from starting with parallel or opposed spins."]}, "run_times": {"relaxation_and_ground_state": ["The learned potential PET-MAD, first guess at the structure, which DFT may not use (12 atoms): 13 s on 4 vCPUs (Intel Xeon).", "r²SCAN single point, 7 runs (12 atoms): from 12 s (144 k-points, light settings) to 38 s (147 k-points, spin-polarised, light settings) on 4 vCPUs (AMD EPYC), summing to 2.5 min.", "r²SCAN single point, 5 runs: from 11 s (12 atoms, 360 k-points) to 16 s (24 atoms, 72 k-points, spin-polarised, light settings) on 16 vCPUs (AMD EPYC), summing to 68 s.", "r²SCAN relaxation (12 atoms, 144 k-points, 5 steps): 13 s on 16 vCPUs (AMD EPYC).", "r²SCAN single point with band energies (12 atoms, 192 k-points, bands at 160 k-points): 15 s on 16 vCPUs (AMD EPYC).", "Together these used 36 vCPU-minutes."]}}